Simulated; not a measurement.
{"formula": "TlBaFe2Br8", "space_group": "P1", "property": "refractive index and optical absorption", "method": {"name": "r²SCAN+U+rVV10 by independent particles, moved to HSE06's gap, without excitons, local fields, phonons or spin–orbit coupling", "program": "dft", "known_error": "We have no test on magnets, and in our tests on 54 other crystals with direct gaps over 1.2 eV, it missed the refractive index measured below the gap by 3% on average."}, "notes": ["In a magnet one shift for all transitions is crude, and those within an ion's own shell, which colour many such crystals, are missing. If p, d or f levels of Tl form a band edge, spin–orbit coupling mixes them, which can brighten a weak or forbidden transition, though not one that parity forbids, and can shrink the spread between polarisations.", "The onsets share the error of HSE06's gap. In our tests on 44 magnetic insulators of 3d metals, HSE06 missed the measured gap, mostly an edge of absorption, by 0.7 eV on average, and was usually too wide.", "The remaining notes are on the crystal's structure and ground state.", "In our tests on five chlorides and bromides, the gap in r²SCAN with a U was up to 1.5 eV too narrow.", "r²SCAN+U+rVV10 can choose the wrong magnetic order, or give one to a crystal that really has none.", "With a U, an order of the d orbitals can distort a crystal far more than it really does."], "caution": "Some of these results are doubtful; see the notes after them.", "structure": {"cell": {"a": 6.308, "b": 6.524, "c": 11.124, "alpha": 88.32, "beta": 88.98, "gamma": 65.44}, "sites": [["Tl", "1a", 0, 0, 0], ["Ba", "1a", 0.0183, 0.9817, 0.5325], ["Fe", "1a", 0.3099, 0.4676, 0.2713], ["Fe", "1a", 0.5535, 0.6954, 0.779], ["Br", "1a", 0.067, 0.47, 0.439], ["Br", "1a", 0.1258, 0.4583, 0.0946], ["Br", "1a", 0.1749, 0.6632, 0.7687], ["Br", "1a", 0.3457, 0.8131, 0.282], ["Br", "1a", 0.5348, 0.9398, 0.5985], ["Br", "1a", 0.5468, 0.8936, 0.9592], ["Br", "1a", 0.6862, 0.1693, 0.2823], ["Br", "1a", 0.8466, 0.3097, 0.7559]], "relaxed_in": "r²SCAN+U+rVV10 (U = 2.5 eV on Fe)", "starting_structure": "a calculated one from the Alexandria database"}, "values": {"refractive_index_at_long_wavelengths": 1.94, "electronic_permittivity": 3.75, "refractive_index_at_589_nm": 2.11, "refractive_index_at_589_nm_by_polarisation": {"at 33° from b": 2.04, "at 44° from c": 2.07, "at 27° from a": 2.21}, "birefringence_at_long_wavelengths": 0.065, "birefringence_at_589_nm": 0.173, "abbe_number": null, "onset_of_direct_absorption_at_1_per_μm_eV": 1.6, "onset_above_band_gap_eV": 0.04, "onset_of_direct_absorption_at_10_per_μm_eV": 3.15, "direct_absorption_at_589_nm_per_μm": 0.71, "efficiency_of_an_ideal_solar_cell_0.5_μm_thick_by_direct_absorption_percent": 20.0}, "ground_state": {"method": "r²SCAN+U+rVV10", "program": "dft", "energy_above_hull_meV_per_atom": 59, "magnetic_order": "antiferromagnetic"}, "notes_on_the_results": {"notes": ["Every transition is moved up by 0.56 eV, which makes the least direct gap 1.57 eV, as in HSE06. That is also its band gap, to within 0.02 eV.", "The transition across r²SCAN+U+rVV10's least direct gap is forbidden or nearly so: its Kane energy 2|p|²/m is under 0.01 eV. No transition at that point up to 3.0 eV higher has a mean Kane energy of 1 eV.", "Some polarisation reaches 1 per μm at 1.58 eV, but from 1.83 to 2.10 eV none does, and only at 2.26 eV do they all. The first polarisation lies at 19° from c and the last at 28° from b, 86° apart. In between, the strongest absorption falls back to 0.00 per μm, at 1.92 eV.", "Up to 9 eV, the mean ε₂, smoothed by 0.1 eV, has peaks of 1.3 at 3.2 eV and 3.8 at 6.3 eV.", "Light of 589 nm lies above the direct gap, so the index there is the real part of a complex one, which we haven't tested and which can change fast with the wavelength. The mean index rises by 0.0899 from 656 to 486 nm, for an Abbe number of 12.3, which doesn't count, since the crystal absorbs at or near those wavelengths.", "Sunlight (AM1.5G) offers 27.0 mA/cm² above the band gap of 1.56 eV, of which a film 500 nm thick on a mirror, with no reflection at its front, absorbs 17.4. With only the radiative loss of a perfect absorber with that gap, a film's efficiency would be 20.0%.", "A weaker band lies below the main absorption, and the onset at 1 per μm may be either's.", "The remaining notes are on the crystal's structure and ground state.", "The crystal's relaxation began in space group C2/m with 12 atoms in the primitive cell, and didn't keep that symmetry."]}, "run_times": {"this_property": ["HSE06 single point with band energies (24 atoms, 8 k-points, bands at 6 k-points, spin-polarised): 93 s on 32 vCPUs (Intel Xeon).", "r²SCAN+U+rVV10 single point with independent-particle optics (24 atoms, 64 k-points, 283 bands, k·p interpolation between the k-points, spin-polarised): 9.3 min on 16 vCPUs (Intel Xeon).", "r²SCAN+U+rVV10 single point with independent-particle optics (24 atoms, 64 k-points, 1 k-point for the optics, 70 empty bands, spin-polarised): 4.9 min on 16 vCPUs (Intel Xeon).", "Together these used 4.6 vCPU-hours."]}}